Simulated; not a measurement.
{"formula": "MgZnO2", "space_group": "P3m1", "property": "spin–orbit splittings at the band edges", "method": {"name": "r²SCAN with spin–orbit coupling", "program": "dft", "known_error": "In our tests on 11 semiconductors with no atom heavier than tellurium, r²SCAN's split-off energies were typically 5% under the measured ones (in Carrier and Wei, arXiv:cond-mat/0403409), while its gaps are usually too narrow, and its spin splittings have had only one test against measurement (Sakano et al., arXiv:1205.3005)."}, "notes": ["The bands, and so the gap, were made self-consistent with spin–orbit coupling, with no atom moved.", "The remaining notes are on the crystal's structure and ground state.", "The gap of an oxide of Zn, Cd, In or tetravalent Sn in r²SCAN is often half the real one."], "caution": "The crystal's structure or ground state is in some doubt; see the notes after the results.", "values": {"r²SCAN_gap_without_the_coupling_eV": 2.49, "r²SCAN_gap_with_the_coupling_eV": 2.48, "valence_top_at": "Γ", "conduction_bottom_at": "Γ", "valence_spin_splitting_meV": 0, "valence_spin_splitting_coefficient_α_eV_Å": "under 0.05", "conduction_spin_splitting_meV": 0, "conduction_spin_splitting_coefficient_α_eV_Å": "under 0.05"}, "measured": ["Measured on MgZnO2 (alloy, P63mc): band gap 4.5 eV (film).", "Measured on Mg0.5Zn0.5O (alloy): band gap 4.5 eV (film, metastable solid solution)."], "structure": {"cell": {"a": 3.092, "c": 5.162}, "sites": [["Mg", "1a", 0, 0, 0], ["Zn", "1b", "1/3", "2/3", 0.4734], ["O", "1b", "1/3", "2/3", 0.834], ["O", "1c", "2/3", "1/3", 0.2823]], "relaxed_in": "r²SCAN", "starting_structure": "a calculated one from the Alexandria database"}, "ground_state": {"method": "r²SCAN", "program": "dft", "energy_above_hull_meV_per_atom": 89, "magnetic_order": "none"}, "notes_on_the_results": {"notes": ["Without the coupling, the valence edge at Γ has three levels within 159 meV. With it, the second pair of levels there lies 19 meV lower than the first, and the third 169 meV lower. The closest fit to one threefold level has a split-off energy of 26 meV. That doesn't count as a value, since unrelated levels can fit so small an energy by chance.", "Without the coupling, the conduction edge isn't a threefold level that lies clear of the other bands, so it gets no split-off energy.", "Spins at the valence edge: the band's two branches lie within 1 meV of each other. Near Γ they have no splitting that is linear in k, or one with a coefficient under 0.05 eV Å.", "Spins at the conduction edge: the band's two branches lie within 1 meV of each other. Near Γ they have no splitting that is linear in k, or one with a coefficient under 0.05 eV Å.", "The remaining notes are on the crystal's structure and ground state.", "Another structure of this formula, one from the Materials Project in space group R-3m, lies 39 meV per atom below the crystal."]}, "run_times": {"this_property": ["r²SCAN+SOC single point with band energies (4 atoms, 243 k-points, with a search for the band edges over many further k-points): 10 s on 4 vCPUs (AMD EPYC)."]}}